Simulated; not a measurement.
{"formula": "Ba6As2IBr3", "space_group": "C2/m", "property": "electric field gradients and quadrupole couplings", "method": {"name": "r²SCAN+rVV10", "program": "dft", "known_error": "In our tests on 74 crystals, 83 quadrupole couplings of various elements lay typically 10% from the measured ones, and within 25% four times in five, though small ones can be far off."}, "notes": ["The gradients are for atoms at rest. Vzz is the tensor's principal value of largest size. A coupling is the size of eQVzz/h, for the isotope's tabulated quadrupole moment Q (Stone, IAEA, INDC(NDS)-0833, 2021). A site's number counts its element's sites in the structure's order.", "Spin–orbit coupling is left out, which can move the gradients at and beside I. In our tests it moved some heavy elements' by next to nothing, and Bi's in Bi₂Se₃ by over half.", "At Ba1, Ba2, Ba3, As and I, a coarser mesh of k-points may change the gradient by up to a quarter, or by 0.04 × 10²¹ V/m² where it is small."], "caution": "Some of these results are doubtful; see the notes after them.", "values": {"sites": {"Ba1": {"Vzz_1e21_V_per_m2": 6.7, "asymmetry": 0.83, "isotope": "137Ba", "quadrupole_coupling_size_MHz": 38.2, "highest_NQR_line_MHz": 21.2}, "Ba2": {"Vzz_1e21_V_per_m2": 4.43, "asymmetry": 0.21, "isotope": "137Ba", "quadrupole_coupling_size_MHz": 25.3, "highest_NQR_line_MHz": 12.7}, "Ba3": {"Vzz_1e21_V_per_m2": -6.68, "asymmetry": 0.08, "isotope": "137Ba", "quadrupole_coupling_size_MHz": 38.1, "highest_NQR_line_MHz": 19.1}, "As": {"Vzz_1e21_V_per_m2": 1.98, "asymmetry": 0.88, "isotope": "75As", "quadrupole_coupling_size_MHz": 14.9, "highest_NQR_line_MHz": 8.38}, "I": {"Vzz_1e21_V_per_m2": 2.73, "asymmetry": 0.54, "isotope": "127I", "quadrupole_coupling_size_MHz": 45.4, "highest_NQR_line_MHz": 13.0}, "Br1": {"Vzz_1e21_V_per_m2": -2.43, "asymmetry": 0.03, "Vzz_axis": "at 65° to its shortest bond (to Ba)", "isotope": "79Br", "quadrupole_coupling_size_MHz": 18.1, "highest_NQR_line_MHz": 9.06}, "Br2": {"Vzz_1e21_V_per_m2": -2.41, "asymmetry": 0.1, "Vzz_axis": "at 62° to its shortest bond (to Ba)", "isotope": "79Br", "quadrupole_coupling_size_MHz": 18.0, "highest_NQR_line_MHz": 8.99}}}, "structure": {"cell": {"a": 20.514, "b": 4.752, "c": 9.471, "beta": 101.7}, "sites": [["Ba", "4i", 0.1725, 0, 0.1067], ["Ba", "4i", 0.1721, 0, 0.5681], ["Ba", "4i", 0.4912, 0, 0.7341], ["As", "4i", 0.3341, 0, 0.6707], ["I", "2a", 0, 0, 0], ["Br", "2c", 0, 0, 0.5], ["Br", "4i", 0.3382, 0, 0.1665]], "relaxed_in": "r²SCAN+rVV10", "starting_structure": "a calculated one from the Alexandria database"}, "ground_state": {"method": "r²SCAN+rVV10", "program": "dft", "energy_above_hull_meV_per_atom": 22, "magnetic_order": "none"}, "notes_on_the_results": {"notes": ["At Br1, a coarser mesh of k-points changes the gradient by 10%.", "By Löwdin's projections, Br1's p orbital along the axis of Vzz holds 1.78 electrons, and the two across it 1.77 each on average; Br2's p orbital along the axis of Vzz holds 1.80 electrons, and the two across it 1.80 each on average. These counts move charge from anions to cations, so they compare only between sites with like neighbours, and to about 0.03 electron. In our tests an imbalance of under 0.2 electron followed the gradient poorly.", "Where the asymmetry is near 1, Vzz's sign and axis say little."]}, "run_times": {"this_property": ["r²SCAN+rVV10 single point with electric field gradients, 2 runs (12 atoms): 19 s (240 k-points) and 72 s (450 k-points) on 16 vCPUs (Intel Xeon).", "r²SCAN+rVV10 single point (12 atoms, 240 k-points): 25 s on 16 vCPUs (Intel Xeon).", "Together these used 31 vCPU-minutes."]}}